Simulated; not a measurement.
{"formula": "CaCrO4·H2O", "space_group": "Pbca", "property": "spin–orbit splittings at the band edges", "method": {"name": "r²SCAN with spin–orbit coupling", "program": "dft", "known_error": "In our tests on 11 semiconductors with no atom heavier than tellurium, r²SCAN's split-off energies were typically 5% under the measured ones (in Carrier and Wei, arXiv:cond-mat/0403409), while its gaps are usually too narrow, and its spin splittings have had only one test against measurement (Sakano et al., arXiv:1205.3005)."}, "notes": ["The bands, and so the gap, were made self-consistent with spin–orbit coupling, with no atom moved.", "The crystal has an inversion, which with time reversal keeps every level twofold, so no band's spins are split.", "Coordinates of k are in the reciprocal axes of the conventional cell.", "The remaining notes are on the crystal's structure and ground state.", "In a chromate or an alkali metal's vanadate, the gap in r²SCAN can be too wide, as four were by 15 to 23% in our tests."], "values": {"r²SCAN_gap_without_the_coupling_eV": 3.17, "r²SCAN_gap_with_the_coupling_eV": 3.17, "valence_top_at": "Γ", "conduction_bottom_at": "near k = (0.29, 0, 0)", "valence_spin_splitting_meV": 0, "valence_spin_splitting_coefficient_α_eV_Å": 0, "conduction_spin_splitting_meV": 0, "conduction_spin_splitting_coefficient_α_eV_Å": 0}, "structure": {"cell": {"a": 7.962, "b": 8.099, "c": 12.647}, "sites": [["Ca", "8c", 0.2356, 0.0946, 0.1691], ["Cr", "8c", 0.1281, 0.6182, 0.8757], ["O", "8c", 0.0041, 0.7249, 0.3998], ["O", "8c", 0.0262, 0.0296, 0.3133], ["O", "8c", 0.0896, 0.6548, 0.6096], ["O", "8c", 0.2076, 0.5522, 0.9855], ["O", "8c", 0.2193, 0.1731, 0.794], ["H", "8c", 0.0203, 0.1673, 0.8557], ["H", "8c", 0.0646, 0.6616, 0.5339]], "relaxed_in": "r²SCAN", "starting_structure": "a measured one from the Crystallography Open Database"}, "ground_state": {"method": "r²SCAN", "program": "dft", "energy_above_hull_meV_per_atom": 8, "magnetic_order": "none"}, "notes_on_the_results": {"notes": ["Without the coupling, neither edge is a threefold level that lies clear of the other bands, so no split-off energy is given."]}, "run_times": {"this_property": ["r²SCAN+SOC single point with band energies (72 atoms, 18 k-points, with a search for the band edges over many further k-points): 73 s on 16 vCPUs (Intel Xeon)."]}}